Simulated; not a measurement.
{"formula": "SmMnB4", "space_group": "Pbam", "property": "magnetic ground state among collinear orders", "method": {"name": "r²SCAN", "program": "our DFT code", "known_error": "On metals of V to Ni other than oxides and halides in our tests, it told rightly whether a magnet has a net moment or is an antiferromagnet in 82 of 96, made strong magnets' net moments 14% too large on average, and gave moments to 13 of 22 that have no magnetic order. Its competing phases and elements may have used one too. Put on one zero, their energies agreed within 0.13 meV per atom in nine of ten, but about one magnetic run in fifty ended in another state."}, "notes": ["The moments are spins alone, and a site's is that within a sphere whose radius is about 0.4 of its atom's shortest bond.", "A label such as B2 counts that element's sites, in the structure's order.", "Sm is calculated as trivalent, with its 4f electrons held in the core, so their moment and levels are left out. Its PAW file is pslibrary's, regenerated with an added f projector that was set by agreement with VASP.", "r²SCAN can give a metal moments that are too large, or that the real one lacks, and can choose the wrong order."], "caution": "Some of these results are doubtful; see the notes after them.", "structure": {"cell": {"a": 6.009, "b": 11.653, "c": 3.481}, "sites": [["Sm", "4g", 0.1259, 0.1511, 0], ["Mn", "4g", 0.132, 0.4143, 0], ["B", "4h", 0.023, 0.6893, 0.5], ["B", "4h", 0.1114, 0.5459, 0.5], ["B", "4h", 0.1395, 0.9672, 0.5], ["B", "4h", 0.218, 0.8159, 0.5]], "relaxed_in": "r²SCAN", "starting_structure": "a calculated one from the Materials Project"}, "values": {"magnetic_order_without_4f_moments": "antiferromagnetic", "kind_of_order_is_decided_in_this_method": true, "net_moment_without_4f_moments_μB_per_formula_unit": 0.0, "site_moments_without_4f_moments_μB": {"Mn": [2.42, -2.42, 2.34, -2.34], "B2": [0.04, -0.04], "B3": [0.03, -0.03], "B4": [0.04, -0.04]}, "list_of_orders": [{"order": "the ground state's order (spins opposed in none of the Mn–Mn pairs at 2.53 Å, none at 3.46 Å, 2/3 at 4.87 Å, 2/3 at 5.97 Å and 3/4 at 6.00 Å)", "energy_meV_per_magnetic_atom": -23}, {"order": "spins opposed in none of the Mn–Mn pairs at 2.53 Å, none at 3.46 Å, 2/3 at 4.87 Å, 2/3 at 5.97 Å and half at 6.00 Å", "energy_meV_per_magnetic_atom": -19.5}, {"order": "parallel spins", "energy_meV_per_magnetic_atom": 0}, {"order": "spins opposed in none of the Mn–Mn pairs at 2.53 Å, all at 3.46 Å, none at 4.87 Å, all at 5.97 Å and none at 6.00 Å", "energy_meV_per_magnetic_atom": 10.9}, {"order": "spins opposed in all of the Mn–Mn pairs at 2.53 Å, none at 3.46 Å, all at 4.87 Å, all at 5.97 Å and none at 6.00 Å", "energy_meV_per_magnetic_atom": 111}]}, "ground_state": {"method": "r²SCAN", "program": "our DFT code", "energy_above_hull_meV_per_atom": 0}, "notes_on_the_results": {"notes": ["By their coarse meshes of k-points, the list's energies can be several meV off.", "Learned potentials relaxed some other structures of this formula and put them higher, and DFT didn't calculate them, so one may still be lower.", "Spins are parallel out to 4.32 Å, and opposed in 2/3 of the Mn–Mn pairs at 4.86 Å and in 7/10 at 5.99 Å. The spins form alternating (110) layers, 1.2 to 3.0 Å apart.", "This is the lowest state found from 19 collinear starts. The list's distances and energies, per Mn, are from rougher runs with fewer k-points, on the structure relaxed from parallel spins. With the two compared states relaxed and with the full k-points, this state lies 27 meV per Mn below parallel spins. The list leaves out further states, from +47 up."]}}